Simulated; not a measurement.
{"formula": "BiCr(PO4)2", "space_group": "P-3m1", "property": "electric field gradients and quadrupole couplings", "method": {"name": "r²SCAN+U (U = 1 eV on Cr)", "program": "dft", "known_error": "In our tests on 74 crystals, none a known magnet or with a U, 83 quadrupole couplings lay typically 10% from the measured ones, but small ones can be far off, and in four salts with nearly degenerate d orbitals Fe's Mössbauer splittings were mostly 1.6 to 3 times too large."}, "notes": ["The gradients are for atoms at rest. Vzz is the tensor's principal value of largest size. A coupling is the size of eQVzz/h, for the isotope's tabulated quadrupole moment Q (Stone, IAEA, INDC(NDS)-0833, 2021, and for Bi arXiv:2503.19488). A site's number counts its element's sites in the structure's order. The gradients are calculated with harder PAW data than usual, which can change the gradients at elements other than Bi by about a tenth.", "Spin–orbit coupling is left out, which can move the gradients at and beside Bi. In our tests it moved some heavy elements' by next to nothing, and Bi's in Bi₂Se₃ by over half.", "The gradients are those of the magnetic state, whose order, uneven filling of the orbitals or slight distortion can give a site a gradient or an asymmetry that the structure's symmetry forbids. Where it makes a site's atoms differ, the largest is given. An NQR line leaves out the hyperfine field of that order, which would split it.", "The remaining notes are on the crystal's structure and ground state.", "In our tests on oxides, the gap in r²SCAN with a U missed measured ones by 0.5 eV on average, and was about as often too wide as too narrow.", "With spin–orbit coupling a gap in r²SCAN+U is usually too narrow, so it needn't be nearer the real one than the gap without.", "r²SCAN+U can choose the wrong magnetic order, or give one to a crystal that really has none."], "values": {"sites": {"Bi": {"Vzz_1e21_V_per_m2": -25.5, "asymmetry": 0.0, "Vzz_axis": "along c", "isotope": "209Bi", "quadrupole_coupling_size_MHz": 260, "highest_NQR_line_MHz": 43.4}, "Cr": {"Vzz_1e21_V_per_m2": -0.87, "asymmetry": 0.02, "isotope": "53Cr", "quadrupole_coupling_size_MHz": 3.17, "highest_NQR_line_MHz": 1.59}, "P": {"Vzz_1e21_V_per_m2": -2.32, "asymmetry": 0.0}, "O1": {"Vzz_1e21_V_per_m2": 6.7, "asymmetry": 0.0, "isotope": "17O", "quadrupole_coupling_size_MHz": 4.15, "highest_NQR_line_MHz": 1.25}, "O2": {"Vzz_1e21_V_per_m2": 9.72, "asymmetry": 0.7, "isotope": "17O", "quadrupole_coupling_size_MHz": 6.02, "highest_NQR_line_MHz": 1.67}}}, "structure": {"cell": {"a": 5.089, "c": 6.587}, "sites": [["Bi", "1a", 0, 0, 0], ["Cr", "1b", 0, 0, 0.5], ["P", "2d", "1/3", "2/3", 0.2313], ["O", "2d", "1/3", "2/3", 0.0004], ["O", "6i", 0.1679, 0.8321, 0.3053]], "relaxed_in": "r²SCAN+U (U = 1 eV on Cr)", "starting_structure": "a calculated one from the Alexandria database"}, "ground_state": {"method": "r²SCAN+U", "program": "dft", "energy_above_hull_meV_per_atom": 67, "magnetic_order": "antiferromagnetic"}, "notes_on_the_results": {"notes": ["By Löwdin's projections, Bi's p orbital along the axis of Vzz holds 0.48 electrons, and the two across it 0.42 each on average. These counts move charge from anions to cations, so they compare only between sites with like neighbours, and to about 0.03 electron. In our tests an imbalance of under 0.2 electron followed the gradient poorly."]}, "run_times": {"this_property": ["r²SCAN+U single point with electric field gradients (24 atoms, 144 k-points, spin-polarised, 800 eV cutoff): 36 s on 16 vCPUs (AMD EPYC).", "r²SCAN+U single point (24 atoms, 144 k-points, spin-polarised): 26 s on 16 vCPUs (AMD EPYC).", "Together these used 17 vCPU-minutes."]}}